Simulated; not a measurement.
{"formula": "Y5NiSe4", "space_group": "I4/m", "property": "band gap", "method": {"name": "HSE06, without phonons or spin–orbit coupling", "program": "dft", "known_error": "In our tests HSE06 left no gap in two magnets that are measured to have one of about 1 eV or more."}, "notes": ["The calculation keeps the crystal's symmetry, so it could miss a gap that needs orbitals or charges to order, or atoms to pair."], "caution": "Some of these results are doubtful; see the notes after them.", "values": {"band_gap_eV": 0.0, "sizes_of_the_largest_moments_within_atomic_spheres_μB": {"Ni": 0.27}}, "structure": {"cell": {"a": 9.085, "c": 5.8}, "sites": [["Y", "2a", 0, 0, 0], ["Y", "8h", 0.2237, 0.4062, 0], ["Ni", "2b", 0, 0, 0.5], ["Se", "8h", 0.0922, 0.694, 0]], "relaxed_in": "r²SCAN", "starting_structure": "a calculated one from the Alexandria database"}, "ground_state": {"method": "r²SCAN", "program": "dft", "energy_above_hull_meV_per_atom": 33, "band_gap_eV": 0.0, "magnetic_order": "ferromagnetic", "kind_of_order_is_decided_in_this_method": false}, "notes_on_the_results": {"notes": ["Neither spin has a gap at the Fermi level in HSE06.", "HSE06's run for the gap ends with other moments than the ground state's: the net moment per formula unit goes from 0.86 to 1.31 μB.", "The remaining notes are on the crystal's structure and ground state.", "The magnetic order is undecided, since no order with opposed spins was tried. DFT often gives a metal weak moments that the real one lacks, so this one's may not be real."]}, "run_times": {"this_property": ["HSE06 single point with band energies (10 atoms, 81 k-points, bands at 6 k-points, spin-polarised): 2.0 min on 16 vCPUs (AMD EPYC).", "PBEsol+U single point (10 atoms, 3×3×3 k-mesh, spin-polarised): 9 s on 4 vCPUs (AMD EPYC).", "HSE06 single point (10 atoms, 81 k-points, spin-polarised): 11 min on 16 vCPUs (AMD EPYC).", "Together these used 3.4 vCPU-hours."]}}